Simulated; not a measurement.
{"formula": "C12H10Cl2N2", "space_group": "P-1", "property": "effective masses", "method": {"name": "r²SCAN+rVV10 without spin–orbit coupling or phonons, as the bare bands' conductivity masses, averaged over each edge's carriers at 300 K", "program": "The DFT code and BoltzTraP2 26.3.1"}, "notes": ["A carrier's mass is the harmonic mean over directions.", "The distance to the next band is the least at one k-point, among the states within 0.1 eV of the edge.", "Values are capped at 50 mₑ. A heavier mass is only rough, and the interpolation's noise can make it far too light.", "Coordinates of k are in the reciprocal axes of the conventional cell.", "The remaining notes are on the crystal's structure and ground state.", "In a crystal of molecules, the gap in r²SCAN+rVV10 was typically 35 to 45% narrower than by G₀W₀ in our tests."], "caution": "Some of these results are doubtful; see the notes after them.", "values": {"electron_mass_mₑ": 7.5, "electron_masses_by_direction_mₑ": {"along b": 2.8, "at 13° from c": 43, "at 12° from the normal to the bc plane": "over 50"}, "electron_density_of_states_mass_mₑ": 8.6, "effective_density_of_conduction_states_at_300_K_per_cm3": 6.3e+20, "conduction_bottom_at": "zone-boundary point k = (0.5, 0, 0.5)", "distance_to_the_next_conduction_band_eV": 0.18, "hole_mass_mₑ": 5.7, "hole_masses_by_direction_mₑ": {"at 12° from the normal to the bc plane": 2.7, "at 9° from b": 8.6, "at 5° from the normal to the ab plane": 23}, "hole_density_of_states_mass_mₑ": 7.8, "effective_density_of_valence_states_at_300_K_per_cm3": 5.5e+20, "valence_top_at": "zone-boundary point k = (0.5, 0, 0.5)", "distance_to_the_next_valence_band_eV": 0.01}, "structure": {"cell": {"a": 6.16, "b": 7.24, "c": 11.72, "alpha": 84.9, "beta": 82.05, "gamma": 84.97}, "sites": [["C", "2i", 0.0151, 0.2585, 0.0667], ["C", "2i", 0.0185, 0.149, 0.1836], ["C", "2i", 0.179, 0.8029, 0.7312], ["C", "2i", 0.2056, 0.7505, 0.9764], ["C", "2i", 0.2776, 0.3285, 0.4987], ["C", "2i", 0.2906, 0.2919, 0.6145], ["C", "2i", 0.3339, 0.842, 0.4249], ["C", "2i", 0.3429, 0.8021, 0.5441], ["C", "2i", 0.376, 0.7131, 0.7694], ["C", "2i", 0.3879, 0.657, 0.8949], ["C", "2i", 0.4612, 0.285, 0.4176], ["C", "2i", 0.4865, 0.2067, 0.6528], ["H", "2i", 0.0424, 0.4039, 0.0751], ["H", "2i", 0.0236, -0.0003, 0.1726], ["H", "2i", 0.1495, 0.2051, 0.0042], ["H", "2i", 0.1646, 0.1704, 0.2227], ["H", "2i", 0.1285, 0.3905, 0.4675], ["H", "2i", 0.1846, 0.9112, 0.397], ["H", "2i", 0.2058, 0.6836, 0.0637], ["H", "2i", 0.236, 0.8965, 0.981], ["H", "2i", 0.3775, 0.5058, 0.9063], ["H", "2i", 0.4485, 0.3187, 0.0862], ["N", "2i", 0.1643, 0.8464, 0.621], ["N", "2i", 0.4483, 0.3282, 0.3037], ["Cl", "2i", 0.0647, 0.3517, 0.7125], ["Cl", "2i", 0.5, 0.1631, 0.7992]], "relaxed_in": "r²SCAN+rVV10", "starting_structure": "a measured one from the Crystallography Open Database"}, "ground_state": {"method": "r²SCAN+rVV10", "program": "dft", "energy_above_hull_meV_per_atom": 288, "magnetic_order": "none"}, "notes_on_the_results": {"notes": ["Electrons, whose edge lies at the zone-boundary point k = (0.5, 0, 0.5): 2.78 mₑ along b, 43.1 at 13° from c and 62 at 12° from the normal to the bc plane, with a harmonic mean of 7.53. Their density-of-states mass, with all bands and valleys, is 8.56 mₑ. At the edge's own wavevector, the next band lies 0.34 eV higher. Among the states within 0.1 eV of the edge, that vertical distance falls to about 0.18 eV.", "HSE06 puts the valence top at zone-boundary point k = (0, 0.5, 0), so the holes' masses may differ from these.", "A check of the slopes at some points suggests that the interpolation makes the holes about 7% too light.", "The remaining notes are on the crystal's structure and ground state.", "Its volume ends 5% smaller than in the measured structure from which it began. The calculation leaves out thermal and zero-point expansion."], "on_the_method": {"known_error": "We have no test on crystals of molecules or on bands as narrow as its electrons' and holes', whose masses depend strongly on the functional, and whose real carriers often hop as small polarons."}}, "run_times": {"this_property": ["r²SCAN+rVV10 single point with band energies, 5 runs (52 atoms, 24 k-points): from 14 s (bands at 186 k-points) to 67 s (bands at 320 k-points) on 16 vCPUs, summing to 3.1 min.", "BoltzTraP2, band interpolation and Boltzmann transport (52 atoms, 6 bands, 503 irreducible k-points): 5 s on 4 vCPUs (Intel Xeon).", "Together these used 50 vCPU-minutes."]}}